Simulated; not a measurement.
{"formula": "MgNiAl2", "space_group": "Pnma", "property": "electric field gradients and quadrupole couplings", "method": {"name": "r²SCAN", "program": "our DFT code", "known_error": "In our tests on 74 crystals, 83 quadrupole couplings of various elements lay typically 10% from the measured ones, and within 25% four times in five, though small ones can be far off."}, "notes": ["The gradients are for atoms at rest. Vzz is the tensor's principal value of largest size. A coupling is the size of eQVzz/h, for the isotope's tabulated quadrupole moment Q (Stone, IAEA, INDC(NDS)-0833, 2021). A site's number counts its element's sites in the structure's order."], "caution": "Some of these results are doubtful; see the notes after them.", "structure": {"cell": {"a": 14.057, "b": 7.129, "c": 4.937}, "sites": [["Mg", "4c", 0.1077, 0.25, 0.2466], ["Mg", "4c", 0.3639, 0.25, 0.5469], ["Ni", "4c", 0.1885, 0.25, 0.7622], ["Ni", "4c", 0.4308, 0.25, 0.0411], ["Al", "8d", 0.0389, 0.0588, 0.7406], ["Al", "8d", 0.2111, 0.5571, 0.5515]], "relaxed_in": "r²SCAN", "starting_structure": "a calculated one from the Alexandria database"}, "values": {"sites": {"Mg1": {"Vzz_1e21_V_per_m2": 2.04, "asymmetry": 0.72, "isotope": "25Mg", "quadrupole_coupling_size_MHz": 9.83, "highest_NQR_line_MHz": 2.73}, "Mg2": {"Vzz_1e21_V_per_m2": 1.94, "asymmetry": 0.83, "isotope": "25Mg", "quadrupole_coupling_size_MHz": 9.35, "highest_NQR_line_MHz": 2.54}, "Ni1": {"Vzz_1e21_V_per_m2": 0.72, "asymmetry": 0.42, "isotope": "61Ni", "quadrupole_coupling_size_MHz": 2.8, "highest_NQR_line_MHz": 1.44}, "Ni2": {"Vzz_1e21_V_per_m2": 2.67, "asymmetry": 0.48, "isotope": "61Ni", "quadrupole_coupling_size_MHz": 10.4, "highest_NQR_line_MHz": 5.42}, "Al1": {"Vzz_1e21_V_per_m2": 1.45, "asymmetry": 0.91, "Vzz_axis": "at 68° to its shortest bond (to Ni)", "isotope": "27Al", "quadrupole_coupling_size_MHz": 5.15, "highest_NQR_line_MHz": 1.38}, "Al2": {"Vzz_1e21_V_per_m2": 3.22, "asymmetry": 0.49, "Vzz_axis": "at 84° to its shortest bond (to Ni)", "isotope": "27Al", "quadrupole_coupling_size_MHz": 11.4, "highest_NQR_line_MHz": 3.29}}}, "ground_state": {"method": "r²SCAN", "program": "our DFT code", "energy_above_hull_meV_per_atom": 22, "magnetic_order": "none"}, "notes_on_the_results": {"notes": ["By Löwdin's projections, Al1's p orbital along the axis of Vzz holds 0.87 electrons, and the two across it 0.91 each on average; Al2's p orbital along the axis of Vzz holds 0.82 electrons, and the two across it 0.92 each on average. These counts move charge from anions to cations, so they compare only between sites with like neighbours, and to about 0.03 electron. In our tests an imbalance of under 0.2 electron followed the gradient poorly.", "The gradient at Ni1 and Ni2 is less sure than the known error says. In our repeats of gradients over 0.3 × 10²¹ V/m² that passed our other checks, our DFT code's and VASP's sizes differed by over a quarter at 17 of 48 sites of Ni and 12 of 44 of Ir, against 4% of all others.", "At Mg1, Mg2, Ni1 and Ni2, a coarser mesh of k-points may change the gradient by up to a quarter, or by 0.04 × 10²¹ V/m² where it is small.", "Where the asymmetry is near 1, Vzz's sign and axis say little."]}, "run_times": {"this_property": ["Our DFT code, r²SCAN single point with electric field gradients, 2 runs (32 atoms): 26 s (96 k-points) and 29 s (216 k-points) on 16 vCPUs (Intel Xeon).", "Our DFT code, r²SCAN single point (32 atoms, 180 k-points): 22 s on 16 vCPUs (AMD EPYC).", "Together these used 21 vCPU-minutes."]}}